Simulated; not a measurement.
{"film": "amorphous In–Zn oxide (In:Zn = 5:1)", "defect": "two H in an oxygen vacancy", "method": "Plane-wave PAW DFT in VASP 6.6.1, with the potentials In_d, Ga_d_GW, Zn, O and H, at 450 eV, in a periodic amorphous cell of about 72 metal atoms, made self-consistent at the one k-point (¼, ¼, ¼). Each run begins with a rough one in PBEsol, which in a charged cell gives a BRMIX warning, as it starts from neutral atoms. Every run is a single point at a structure that r²SCAN relaxed in our DFT code, in a cell that a learned potential had quenched. A defect's structure is a minimum from a search about one site. It needn't be the lowest there, nor its charge the stable one. The cell has one defect for about 100 O, and a uniform background cancels any charge. Its O are matched to the perfect film's by the least movement, which also names any vacant site, and a distance from the defect is from the nearest of that site and its H. r²SCAN and LAK are meta-GGAs, and HSE06 is a screened hybrid. A shift is a core electron's binding energy, as XPS sees it, less its element's mean in the perfect cell. An initial-state shift has no hole, and is that of the depth of r²SCAN's 1s level, for the metals too. A shift with the hole comes from the cost in total energy of taking an electron from one atom's O 1s, In 3d, Ga 2p or Zn 2p shell and out of the cell, while the valence electrons relax, without spin, and the atoms and the other core electrons are held. That cost less the 1s level's depth is set against its mean over eight O, or two atoms of that metal, drawn at random from the perfect cell, and the difference is added to the initial-state shift. A defect's cell is aligned with the perfect one on the levels of the half of the atoms that lie furthest from the defect. The atoms described are any hydroxyl's O, the nearest metal to any H on metal and, where electrons are trapped, the nearby metal or pair of metals whose spheres gain most s electrons in r²SCAN. Beside an H, those must also match the metals that hold the electrons in our DFT code. If that leaves no O or no metal, the most changed one is added, which is that within 4 Å whose 1s level the defect moves most, up or down. In, Ga and Zn count as bonded to O within 2.65, 2.35 and 2.5 Å, and to H within 2.45, 2.2 and 2.25, and H to O within 1.3.", "film's_making": "The film is modelled by 7 cubic, periodic and stoichiometric cells of 174 atoms, with no surface and no hydrogen of their own. A learned potential cooled each from a melt, at 30 K/ps from 1,900 to 700 K, at no pressure. Most compositions were cooled more slowly, but those like this one then tend to crystallise. 1 more of this film's cells was dropped for beginning to crystallise. r²SCAN relaxed the cells to zero pressure, though a cube keeps a shear stress of about 1 GPa, and aged them: it put a vacancy (neutral, and +2) or a proton at each O, or a hydride beside each metal atom, relaxed, undid that and relaxed again, and kept any form that was over 0.04 eV lower with no O–O or metal–metal bond. A wider search can still find lower ones. A sputtered or ALD film isn't made so, and its structure may differ.", "known_errors": "An initial-state shift can have the wrong sign beside a defect: in our first 450 or so defects, r²SCAN's hole added 0.4 to 1.0 eV at a hydroxyl, and took 0.3 to 1.0 eV from a metal with trapped electrons, 0.2 ± 0.1 from a hydride's metal and 0.1 ± 0.2 from an O beside a vacancy. Beside a charged defect that was alone, with no free carriers, the shifts would be roughly 0.2 eV higher for each positive charge and lower for each negative one, which can be 100% of them, and that isn't added. The few drawn atoms leave the zero of the shifts with a hole unsure by about 0.04 eV, or 8% of a shift of 0.5 eV. In five defects' cells, a cutoff of 600 eV or four k-points moved r²SCAN's shifts by at most 0.01 eV, or 2% of their mean size. Between gases, such shifts were within about 5% of those of PySCF with all electrons, though each metal had only two or three gases. No larger cell was tried, and no second code has repeated a film.", "lab_check": "Against hydroxyls' measured O 1s shifts in eight crystalline hydroxides and oxyhydroxides, r²SCAN's were 14% (0.16 eV) off on average, mostly too small, which passes our bar of 25%. LAK's and HSE06's were 12% off. In amorphous InGaZnO₄, ZnGa₂O₄ and ZnAl₂O₄, seven separations of O 1s from a metal's line, less the same in that metal's own oxide, were 92% (0.23 eV) off in r²SCAN, which misses that bar, though the sources themselves scatter by 0.1 to 0.3 eV. The shifts of metal–metal bonds in GaSe and InSe had the right sign and were 33% too small, but are too few for a test. No shift at a vacancy or a hydride was checked.", "series": "XPS shifts: pairs of H in oxygen vacancies in amorphous In–Zn oxide (In:Zn = 5:1)", "cell": {"name": "cell 5, site 113", "atoms_with_no_defect": "In60 Zn12 O102", "side_Å": 13.24, "film's_density_g/cm³": 6.63}, "charge": "+2", "hydrogen_is": "one H on metal and a hydroxyl", "metals_about_the_vacant_site_in_the_perfect_film": "In3", "atoms_within_4_Å_of_the_defect_or_described_below,_by_their_numbers_in_this_cell,_xyz_in_Å": "the vacant site: -0.06 0.23 -0.32; H 173: 0.00 0.00 0.00; H 174: -1.79 -2.82 -0.20; O 76: -1.09 -2.35 0.30; In 50: -0.07 0.88 1.63; In 37: -0.17 -1.40 -1.47; O 88: -1.82 -4.98 -0.28; In 1: -2.04 1.28 -0.93; O 140: -3.64 -3.36 -1.53; Zn 68: -2.38 -1.39 1.59; Zn 69: -3.63 -4.21 0.27; O 116: -0.91 2.46 0.39; In 23: -0.29 -4.55 1.06; O 81: -3.68 -2.88 1.70; O 85: 0.00 2.11 -2.31; In 20: -1.91 -4.42 -2.41; O 156: -2.21 -0.65 -1.89; O 131: -0.33 -3.11 -2.67; O 168: 1.92 -1.82 -1.22; O 74: 0.14 -0.46 -3.40; O 109: -3.16 0.06 0.45; In 44: -4.35 -1.19 -1.31; O 99: 1.69 1.83 2.18; O 130: 0.54 -0.39 3.30; Zn 65: 2.14 -2.69 0.55; O 145: -1.86 1.12 2.77; O 120: 2.89 -1.12 1.69; O 80: 1.27 -4.61 -0.46; In 31: 0.40 3.69 -1.05; In 13: 1.41 1.15 -3.47; O 96: -1.62 -4.82 2.85; O 148: 1.11 -3.38 2.06; O 102: -1.76 -1.81 3.42; Zn 70: 1.55 -3.66 -2.16", "about_this_form": ["The perfect film here is a lower form of the cell, to which the search for this defect led, though the drawn atoms are the first form's."], "atoms": [{"line": "O 1s of atom 76", "is": "a hydroxyl's O", "neighbours_(and_how_many_O_each_metal_has)": "Zn at 2.06 Å (4 O), In at 2.21 Å (5 O), In at 2.46 Å (6 O); H at 0.972 Å", "from_the_defect_Å": 0.97, "in_the_perfect_film": "Zn at 1.91 Å (4 O), In at 2.10 Å (6 O), In at 2.16 Å (6 O)", "moved_from_there_Å": 0.29, "initial-state_shift_in_r²SCAN_eV": 1.1, "of_which_the_change_from_the_perfect_film_eV": 1.93, "shift_with_the_hole_eV": {"r²SCAN": 1.84, "LAK": 2.02, "HSE06": 1.83}}, {"line": "In 3d of atom 50", "is": "the nearest metal to an H on metal", "neighbours": "O at 2.07, 2.13, 2.18 and 2.19 Å; H at 1.86 Å; nearest metal In at 3.18 Å", "from_the_defect_Å": 1.86, "in_the_perfect_film": "O at 2.04, 2.08, 2.15, 2.20 and 2.22 Å; nearest metal In at 3.10 Å", "moved_from_there_Å": 0.06, "initial-state_shift_in_r²SCAN_eV": 0.72, "of_which_the_change_from_the_perfect_film_eV": 0.57, "shift_with_the_hole_eV": {"r²SCAN": 0.52, "LAK": 0.51, "HSE06": 0.56}}], "other_atoms_within_4_Å": {"columns": "the atom (and its neighbours), its distance from the defect in Å, its initial-state shift in r²SCAN, and the change in that from the perfect film, in eV", "rows": ["In 37 (5 O and 1 H, was 6 O) 2.00 0.39 1.03", "O 88 (In3Zn) 2.17 0.13 0.22", "In 1 (5 O) 2.32 0.99 0.77", "O 140 (In3Zn) 2.34 -0.10 0.23", "Zn 68 (4 O) 2.36 0.64 0.59", "Zn 69 (4 O) 2.36 -0.02 0.24", "O 116 (In3Zn) 2.49 0.88 0.60", "In 23 (6 O) 2.62 -0.28 0.41", "O 81 (In2Zn2) 2.68 -0.02 0.11", "O 85 (In4, was In3) 2.73 0.60 0.36", "In 20 (5 O) 2.74 -0.10 0.10", "O 156 (In4) 2.78 0.49 0.60", "O 131 (In3Zn) 2.89 -0.15 0.12", "O 168 (In2Zn2) 2.91 0.13 0.38", "O 74 (In4) 3.17 0.28 0.27", "O 109 (In3Zn) 3.19 0.64 0.34", "In 44 (6 O) 3.23 0.25 0.28", "O 99 (In4) 3.31 0.33 0.07", "O 130 (In3Zn) 3.37 0.16 0.12", "Zn 65 (5 O) 3.48 -0.11 0.09", "O 145 (In3) 3.52 0.09 0.14", "O 120 (In2Zn2) 3.53 -0.02 0.02", "O 80 (In2Zn2) 3.55 -0.51 0.17", "In 31 (6 O) 3.56 0.23 0.13", "In 13 (4 O) 3.60 0.51 0.15", "O 96 (In3) 3.66 -0.47 0.10", "O 148 (In2Zn2) 3.72 -0.23 0.24", "O 102 (In2Zn2) 3.76 0.06 0.22", "Zn 70 (5 O) 3.96 -0.07 0.17"]}, "initial-state_shifts_in_r²SCAN_of_the_cell's_100_O_other_than_a_hydroxyl's": {"mean_change_from_the_perfect_film_of_the_18_within_4_Å_eV": 0.24, "greatest_eV": {"here": 0.88, "at_the_same_sites_in_the_perfect_film": 0.63}, "number_over_+0.8_eV": {"here": 1, "at_the_same_sites_in_the_perfect_film": 0}}, "rough_addition_to_the_shifts_beside_the_defect_if_it_were_alone,_with_no_background_or_free_carriers,_as_a_point_charge_in_the_film's_calculated_static_permittivity_eV": 0.33, "mean_seconds_for_one_hole_on_16_vCPUs,_with_the_last_two_starting_from_r²SCAN's_orbitals": {"the start in PBEsol": 230, "r²SCAN": 360, "LAK": 538, "HSE06": 2182}, "run_times": ["r²SCAN ground state, with core levels and field gradients, in VASP, 2 runs (174 to 175 atoms): 475 to 782 s each on 16 vCPUs (AMD EPYC).", "single points with a core hole in r²SCAN, then LAK, then HSE06, in VASP, 2 runs (175 atoms): 2,776 to 3,848 s each on 16 vCPUs (AMD EPYC, Intel Xeon).", "LAK ground state, with core levels and field gradients, in VASP (175 atoms): 793 s on 16 vCPUs (AMD EPYC).", "HSE06 ground state, with core levels and field gradients, in VASP (175 atoms): 2,936 s on 16 vCPUs (AMD EPYC)."]}